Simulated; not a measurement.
{"formula": "Ba2Al6O11", "space_group": "Pnnm", "property": "band gap under pressure", "method": {"name": "r²SCAN, from cells of slightly less and more volume with the shape and atoms relaxed, at 0 K", "program": "dft", "known_error": "In our tests of r²SCAN on nine mostly stiff crystals without moments, the gap's dE/d ln V was on average 1.0 eV from the measured one and its dE/dP 7 meV per GPa, though a soft crystal's error per GPa can be many times that."}, "notes": ["The remaining notes are on the crystal's structure and ground state.", "The gap in r²SCAN is typically 20 to 30% too narrow, by our tests."], "values": {"gap_slope_with_pressure_meV_per_GPa": 48.7, "gap_slope_with_log_volume_eV": -6.13, "least_direct_gap_slope_with_log_volume_eV": -6.1, "hydrostatic_bulk_modulus_GPa": 126}, "structure": {"cell": {"a": 4.923, "b": 22.766, "c": 8.483}, "sites": [["Ba", "4g", 0.0305, 0.1558, 0], ["Ba", "4g", 0.3936, 0.6386, 0], ["Al", "2a", 0, 0, 0], ["Al", "2c", 0, 0.5, 0], ["Al", "4e", 0, 0, 0.3327], ["Al", "8h", 0.011, 0.4274, 0.3194], ["Al", "8h", 0.1129, 0.2869, 0.2039], ["O", "4g", 0.0649, 0.2953, 0], ["O", "4g", 0.3274, 0.4579, 0], ["O", "4g", 0.3338, 0.0565, 0], ["O", "8h", 0.011, 0.3501, 0.3058], ["O", "8h", 0.0365, 0.7792, 0.2644], ["O", "8h", 0.1519, 0.9538, 0.1626], ["O", "8h", 0.1763, 0.5461, 0.1601]], "relaxed_in": "r²SCAN", "starting_structure": "a guess, made by putting other elements into another crystal's structure, and relaxing or resizing it with learned potentials"}, "ground_state": {"method": "r²SCAN", "program": "dft", "energy_above_hull_meV_per_atom": 0, "band_gap_eV": 4.99, "magnetic_order": "none"}, "notes_on_the_results": {"notes": ["With 2% less and more volume (steps of 0.02 in ln V), and the shape and atoms relaxed, the pressure changes by +2.63 and −2.40 GPa, which is a bulk modulus of 126 GPa. Each 1% of volume changes a by 0.32%, b by 0.39% and c by 0.28%.", "The r²SCAN gap changes by +124 meV when squeezed and by −121 meV when stretched, so dE/d ln V is −6.13 eV and dE/dP is 48.7 meV per GPa.", "The least direct gap changes by +124 meV when squeezed and by −121 meV when stretched, so its dE/d ln V is −6.10 eV and its dE/dP is 48.5 meV per GPa."]}, "run_times": {"this_property": ["r²SCAN relaxation in a fixed cell, 6 runs (76 atoms, 48 k-points): from 49 s (3 steps) to 82 s (6 steps) on 16 vCPUs (AMD EPYC), summing to 6.7 min.", "r²SCAN single point with band energies, 3 runs (76 atoms, 15 k-points, bands at 24 k-points): 22 to 27 s each on 16 vCPUs (AMD EPYC), summing to 75 s.", "Together these used 2.1 vCPU-hours."]}}